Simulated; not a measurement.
{"material": "amorphous SiO₂/largely crystalline HfO₂ with an oxide layer of 50% Ga and 50% Sn", "family": "dipole layers between amorphous silica and largely crystalline hafnia", "design": {"dopant": "Sn", "codopant": "Ga", "share": 50}, "added_cations_1e14_per_cm2": {"Ga": 3.63, "Sn": 3.63}, "method": "Learned potentials made this structure. NEP89 quenched the two films, and PET-MAD relaxed them, and then, with every mass set to 25 u, melted the middle of the stack at 5000 K, held it at 3200 K for 4.5 ps, cooled it to 1400 K in 9 ps and then to 100 K, and relaxed it. r²SCAN at 500 eV (PAW, Γ point, dipole correction) then relaxed it for up to 12 steps, towards 0.12 eV/Å. Atoms tagged 0 stayed where the potentials put them, and those tagged 2 moved as one body. The undoped stacks' and crystalline oxides' values were calculated beforehand in the DFT code, with the same PAW files. A threshold shift is the vacuum step of a blank, which is the same stack with a layer of HfO₂, less this stack's.", "check_against_measurements": "This method missed its check: for six elements, differences between mean shifts were 0.32 V off, where 0.25 was allowed and predicting no change gives 0.44. That supports a large change's direction, and not its size. The other quantities are unchecked. No measured shift was compared for Ga. No measured shift was compared for Sn.", "limits": "There is no silicon channel, gate metal or fixed charge, and the layer was put at the interface by hand. The potentials have no explicit long-range electrostatics. PET-MAD's energies favour large dipoles more than r²SCAN's do, so it probably exaggerates differences between layers. The slab's free faces can set its gap. The melt's height is fixed by an assumed volume for each oxide, which the added thickness mostly repeats.", "note": "This is one small glass. Its step scatters from glass to glass by 0.6 to 1.2 V, depending on the layer, so only the mean of many is a prediction. A state's shares are as the DFT code divides it among the atoms, and another division would give other shares.", "zero_of_the_shifts": "The blank only adds HfO₂ to HfO₂, which should shift nothing, yet its vacuum step lies 0.26 ± 0.05 V from that of the stack with no layer, for an unknown cause. So the zero of these shifts is unsure by about that much, and those from the blank were mostly more negative than the measured ones.", "threshold_shift_of_all_cells_V": {"mean": 0.035, "standard_error": 0.071, "cells": 122, "mean_from_the_stack_with_no_layer": 0.296}, "r2SCAN": {"vacuum_step_hafnia_less_silica_eV": -1.417, "slab_gap_eV": 3.085, "highest_filled_state_shares": {"Si": 0.0, "O": 0.95, "Hf": 0.03, "Sn": 0.01, "Ga": 0.01}, "lowest_empty_state_shares": {"Si": 0.05, "O": 0.58, "Hf": 0.02, "Sn": 0.31, "Ga": 0.04}, "threshold_shift_V": -0.002, "largest_force_left_eV_per_angstrom": 0.114, "dopants": {"Ga": {"effective_coordination_number": 4.17, "oxygen_bond_angstrom": 1.868, "share_of_its_oxygens_on_Si": 0.31, "share_of_its_oxygens_on_Hf": 0.62}, "Sn": {"effective_coordination_number": 5.45, "oxygen_bond_angstrom": 2.061, "share_of_its_oxygens_on_Si": 0.47, "share_of_its_oxygens_on_Hf": 0.47}}, "Si_O_Si_bridges": 40, "oxygens_on_one_Si": 16, "O_O_bonds": 0}, "structure_from_the_learned_potentials": {"cell_angstrom": [10.5, 10.5, 29.0], "elements": "Si O O Si Si Si Si O O Si Si O Si O O O O O O Si O O Si O O O O Si O Si O Si O O O O O O Si O O O Si O Si O Si Si O Si O Si Si O O Si O O O O O O O Si O Si O O O O O O O O O Hf Hf Hf O O O Hf O Hf O Hf O Hf Hf Hf O O O Hf O O Hf Hf O O Hf Hf O O O Hf O O Hf O O Hf O O O O O Hf Hf O O Hf O O Hf O O Hf Hf O O O O O O O O O O O Hf O O O Sn Ga O O Sn O Ga O Ga O O O Sn O Ga O O O O O Sn O", "tags": "0001100000110101011101100110010111110111010011111000110111100100101010101212122222122221221121121121212111221112112121221122122221112112112111221111111111111111111111", "positions_angstrom": [[0.76, 0.581, 5.919], [4.452, 4.374, 8.085], [8.65, 3.185, 6.808], [7.371, 5.132, 12.199], [9.944, 5.208, 10.398], [4.683, 7.5, 6.618], [5.706, 1.906, 6.012], [0.191, 9.733, 6.626], [2.17, 0.05, 5.266], [8.631, 1.666, 6.219], [6.185, 7.103, 10.446], [4.602, 7.467, 10.351], [9.533, 9.768, 7.768], [2.611, 8.02, 13.214], [4.379, 6.017, 6.006], [0.362, 4.243, 11.303], [1.183, 1.844, 6.844], [7.147, 1.583, 13.605], [8.633, 5.51, 11.302], [4.865, 10.281, 16.507], [5.341, 3.475, 5.747], [5.748, 10.203, 9.383], [6.088, 2.632, 12.84], [3.704, 10.429, 7.522], [3.813, 7.754, 7.974], [5.26, 9.819, 12.023], [10.466, 6.785, 10.088], [9.352, 4.511, 7.412], [2.787, 3.875, 6.108], [1.614, 9.283, 12.888], [4.206, 8.718, 5.628], [4.958, 3.473, 15.541], [10.285, 9.471, 9.232], [9.064, 0.168, 15.724], [5.655, 7.922, 14.459], [6.999, 3.566, 11.907], [7.197, 1.58, 5.469], [7.044, 8.425, 10.792], [3.242, 4.343, 9.185], [6.143, 6.025, 11.633], [8.646, 0.603, 7.461], [3.789, 3.803, 10.591], [1.56, 3.396, 7.056], [2.054, 3.38, 8.601], [3.294, 7.333, 9.414], [3.492, 2.804, 15.456], [0.522, 8.339, 10.175], [3.579, 2.247, 11.031], [2.108, 8.329, 9.815], [7.62, 7.162, 7.767], [9.89, 1.242, 5.226], [4.726, 0.668, 8.552], [6.362, 9.886, 10.862], [2.107, 2.001, 11.57], [8.622, 8.436, 7.764], [8.264, 0.584, 12.707], [6.946, 6.574, 9.125], [3.861, 1.382, 9.697], [4.749, 9.049, 17.517], [9.582, 4.357, 9.008], [0.354, 4.46, 6.777], [9.624, 1.414, 12.5], [4.675, 0.869, 5.292], [4.265, 4.461, 6.461], [7.506, 0.467, 11.259], [3.661, 10.243, 5.896], [2.687, 5.84, 9.397], [8.454, 5.859, 7.183], [8.117, 9.675, 13.505], [5.608, 1.663, 7.628], [7.502, 5.48, 13.769], [6.298, 7.531, 6.88], [8.088, 1.685, 17.879], [6.512, 1.615, 23.772], [2.851, 10.46, 12.85], [5.074, 1.614, 22.246], [6.328, 8.313, 18.654], [10.329, 5.109, 22.242], [6.186, 10.363, 21.959], [8.956, 5.108, 23.71], [3.66, 6.869, 21.767], [10.324, 1.613, 22.243], [4.578, 3.524, 18.164], [5.071, 8.615, 22.252], [3.658, 10.367, 21.764], [7.659, 10.362, 23.344], [8.918, 3.354, 21.759], [3.499, 6.75, 19.685], [7.662, 6.862, 23.344], [7.662, 3.359, 23.342], [1.299, 1.217, 16.15], [6.983, 3.529, 19.314], [3.7, 8.619, 23.724], [9.024, 3.505, 19.171], [4.377, 0.894, 17.602], [8.912, 6.864, 21.76], [3.851, 10.308, 19.469], [8.611, 10.232, 19.401], [1.26, 8.614, 23.771], [9.795, 5.103, 20.111], [2.409, 6.864, 23.349], [0.448, 3.262, 15.814], [6.195, 3.362, 21.951], [6.502, 0.046, 19.116], [8.459, 4.823, 17.604], [3.349, 3.442, 19.708], [0.945, 3.361, 21.951], [6.517, 5.11, 23.772], [6.052, 1.91, 18.47], [10.306, 7.041, 18.146], [1.739, 8.797, 16.947], [2.411, 3.362, 23.345], [7.692, 8.605, 20.176], [4.892, 8.608, 20.144], [0.938, 6.864, 21.958], [10.169, 8.68, 20.085], [0.936, 10.365, 21.958], [8.982, 6.966, 19.73], [2.407, 10.365, 23.348], [8.952, 8.614, 23.714], [7.436, 7.014, 16.108], [7.859, 1.704, 15.829], [3.702, 1.614, 23.72], [3.667, 3.36, 21.763], [6.013, 5.056, 18.231], [6.187, 6.865, 21.96], [1.265, 5.111, 23.771], [10.323, 8.614, 22.244], [5.078, 5.111, 22.247], [6.407, 10.427, 15.935], [7.163, 6.476, 19.084], [2.496, 8.63, 19.539], [8.908, 10.364, 21.757], [4.851, 5.082, 20.152], [4.777, 1.662, 20.121], [6.512, 8.613, 23.774], [2.348, 5.143, 19.473], [0.406, 5.204, 15.776], [1.259, 1.617, 23.773], [8.045, 8.994, 17.71], [9.473, 6.276, 16.518], [9.834, 1.616, 19.992], [3.706, 5.113, 23.716], [8.952, 1.608, 23.717], [0.353, 9.809, 16.038], [0.91, 8.584, 18.579], [9.717, 8.114, 15.558], [5.342, 5.022, 16.053], [4.326, 9.001, 13.488], [4.792, 1.981, 12.128], [6.278, 6.227, 14.888], [0.18, 3.032, 17.882], [0.708, 1.428, 18.644], [0.559, 8.952, 11.711], [10.433, 10.308, 18.153], [2.366, 1.506, 19.389], [7.858, 8.963, 15.434], [3.941, 10.301, 15.141], [0.496, 2.641, 12.168], [6.075, 2.581, 16.379], [5.507, 3.551, 14.024], [9.124, 3.044, 15.294], [4.825, 6.697, 18.203], [0.887, 10.03, 14.132], [2.479, 1.243, 14.47], [1.196, 2.728, 13.95]]}, "structure_after_r2SCAN": {"cell_angstrom": [10.5, 10.5, 29.0], "elements": "Si O O Si Si Si Si O O Si Si O Si O O O O O O Si O O Si O O O O Si O Si O Si O O O O O O Si O O O Si O Si O Si Si O Si O Si Si O O Si O O O O O O O Si O Si O O O O O O O O O Hf Hf Hf O O O Hf O Hf O Hf O Hf Hf Hf O O O Hf O O Hf Hf O O Hf Hf O O O Hf O O Hf O O Hf O O O O O Hf Hf O O Hf O O Hf O O Hf Hf O O O O O O O O O O O Hf O O O Sn Ga O O Sn O Ga O Ga O O O Sn O Ga O O O O O Sn O", "tags": "0001100000110101011101100110010111110111010011111000110111100100101010101212122222122221221121121121212111221112112121221122122221112112112111221111111111111111111111", "positions_angstrom": [[0.76, 0.581, 5.919], [4.452, 4.374, 8.085], [8.65, 3.185, 6.808], [7.345, 5.171, 12.172], [9.921, 5.244, 10.373], [4.683, 7.5, 6.618], [5.706, 1.906, 6.012], [0.191, 9.733, 6.626], [2.17, 0.05, 5.266], [8.631, 1.666, 6.219], [6.161, 7.15, 10.448], [4.576, 7.517, 10.362], [9.533, 9.768, 7.768], [2.519, 8.069, 13.177], [4.379, 6.017, 6.006], [0.362, 4.315, 11.282], [1.183, 1.844, 6.844], [7.074, 1.67, 13.557], [8.615, 5.538, 11.286], [4.73, 10.415, 16.407], [5.341, 3.475, 5.747], [5.741, 10.175, 9.342], [6.013, 2.709, 12.788], [3.704, 10.429, 7.522], [3.813, 7.754, 7.974], [5.201, 9.903, 11.972], [10.424, 6.81, 10.029], [9.352, 4.511, 7.412], [2.787, 3.875, 6.108], [1.524, 9.326, 12.835], [4.206, 8.718, 5.628], [4.841, 3.595, 15.435], [10.276, 9.501, 9.222], [8.929, 0.301, 15.628], [5.572, 8.011, 14.346], [6.948, 3.617, 11.856], [7.197, 1.58, 5.469], [7.018, 8.462, 10.828], [3.236, 4.356, 9.176], [6.112, 6.06, 11.62], [8.646, 0.603, 7.461], [3.774, 3.81, 10.58], [1.56, 3.396, 7.056], [2.054, 3.38, 8.601], [3.279, 7.352, 9.411], [3.397, 2.891, 15.312], [0.491, 8.352, 10.149], [3.529, 2.259, 11.006], [2.082, 8.336, 9.817], [7.62, 7.162, 7.767], [9.89, 1.242, 5.226], [4.726, 0.668, 8.552], [6.329, 9.92, 10.838], [2.036, 2.031, 11.491], [8.622, 8.436, 7.764], [8.186, 0.668, 12.656], [6.937, 6.615, 9.137], [3.865, 1.374, 9.701], [4.592, 9.176, 17.397], [9.582, 4.357, 9.008], [0.354, 4.46, 6.777], [9.547, 1.489, 12.433], [4.675, 0.869, 5.292], [4.265, 4.461, 6.461], [7.437, 0.541, 11.207], [3.661, 10.243, 5.896], [2.686, 5.853, 9.397], [8.454, 5.859, 7.183], [8.016, 9.759, 13.447], [5.608, 1.663, 7.628], [7.472, 5.54, 13.743], [6.298, 7.531, 6.88], [7.931, 1.797, 17.812], [6.301, 1.769, 23.655], [2.75, 10.5, 12.748], [4.863, 1.768, 22.13], [6.15, 8.448, 18.559], [10.119, 5.263, 22.125], [5.976, 10.517, 21.843], [8.746, 5.262, 23.594], [3.45, 7.023, 21.65], [10.113, 1.767, 22.126], [4.401, 3.666, 18.045], [4.861, 8.769, 22.135], [3.448, 10.521, 21.647], [7.449, 10.516, 23.227], [8.708, 3.508, 21.642], [3.31, 6.898, 19.563], [7.451, 7.016, 23.228], [7.452, 3.513, 23.225], [1.201, 1.32, 16.05], [6.811, 3.676, 19.194], [3.49, 8.773, 23.607], [8.846, 3.654, 19.042], [4.217, 1.032, 17.486], [8.702, 7.018, 21.643], [3.677, 10.462, 19.369], [8.424, 10.39, 19.288], [1.049, 8.768, 23.654], [9.616, 5.247, 19.996], [2.199, 7.018, 23.232], [0.375, 3.389, 15.716], [5.984, 3.516, 21.834], [6.299, 0.191, 19.032], [8.313, 4.962, 17.483], [3.165, 3.593, 19.587], [0.735, 3.515, 21.834], [6.307, 5.264, 23.655], [5.879, 2.054, 18.368], [10.131, 7.17, 18.026], [1.572, 8.911, 16.847], [2.2, 3.516, 23.229], [7.518, 8.749, 20.061], [4.703, 8.748, 20.032], [0.728, 7.018, 21.841], [9.989, 8.82, 19.969], [0.726, 10.519, 21.841], [8.801, 7.105, 19.61], [2.196, 10.519, 23.231], [8.742, 8.768, 23.598], [7.306, 7.13, 16.018], [7.746, 1.844, 15.759], [3.492, 1.768, 23.604], [3.457, 3.514, 21.646], [5.832, 5.205, 18.118], [5.976, 7.019, 21.844], [1.055, 5.265, 23.655], [10.113, 8.768, 22.127], [4.868, 5.265, 22.131], [6.272, 10.57, 15.849], [6.987, 6.609, 18.978], [2.317, 8.786, 19.418], [8.698, 10.518, 21.641], [4.656, 5.23, 20.034], [4.59, 1.828, 20.006], [6.302, 8.767, 23.658], [2.174, 5.292, 19.318], [0.302, 5.327, 15.656], [1.049, 1.771, 23.656], [7.86, 9.142, 17.599], [9.351, 6.381, 16.385], [9.664, 1.765, 19.891], [3.495, 5.267, 23.6], [8.742, 1.762, 23.6], [0.212, 9.943, 15.937], [0.722, 8.727, 18.472], [9.574, 8.239, 15.464], [5.201, 5.147, 15.94], [4.226, 9.064, 13.391], [4.706, 2.018, 12.146], [6.188, 6.319, 14.783], [0.035, 3.155, 17.768], [0.531, 1.558, 18.548], [0.469, 8.958, 11.678], [10.262, 10.445, 18.048], [2.193, 1.634, 19.28], [7.717, 9.086, 15.372], [3.831, 10.405, 15.029], [0.432, 2.69, 12.082], [5.954, 2.722, 16.294], [5.445, 3.675, 13.94], [9.05, 3.14, 15.228], [4.645, 6.836, 18.09], [0.796, 10.122, 14.047], [2.376, 1.318, 14.363], [1.104, 2.797, 13.855]]}, "run_times": ["melt and quench of 2 cells with the learned potential PET-MAD, 64 runs (166 atoms): 2,485 to 5,979 s each on 4 vCPUs (AMD EPYC, Intel Xeon).", "r²SCAN relaxation, 128 runs (166 atoms): 150 to 1,558 s each on 16 vCPUs (AMD EPYC, Intel Xeon).", "HSE06 single point, 4 runs (166 atoms): 434 to 637 s each on 16 vCPUs (AMD EPYC)."]}